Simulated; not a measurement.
{"formula": "Pr2MoB2O9", "space_group": "P-1", "property": "effective masses", "method": {"name": "r²SCAN without spin–orbit coupling or phonons, as the bare bands' conductivity masses, averaged over each edge's carriers at 300 K", "program": "Our DFT code and BoltzTraP2 26.3.1"}, "notes": ["A carrier's mass is the harmonic mean over directions.", "The distance to the next band is the least at one k-point, among the states within 0.1 eV of the edge.", "A density-of-states mass gives the effective density of states at 300 K, and can lie under the conductivity mass where a band isn't parabolic.", "Real 4f levels, which are left out, can lie within the gap, and then take the place of a band edge.", "Values are capped at 50 mₑ. A heavier mass is only rough, and the interpolation's noise can make it far too light.", "Coordinates of k are in the reciprocal axes of the conventional cell.", "The remaining notes are on the crystal's structure and ground state.", "Pr is calculated as trivalent, with its 4f electrons held in the core, so their moment and levels are left out. Its PAW file is pslibrary's, regenerated with an added f projector that was set by agreement with VASP.", "Pr's filled 4f level can really lie above the anions' bands, and narrow the gap greatly.", "The gap in r²SCAN is usually too narrow, unless a real 4f level lies inside it."], "caution": "Some of these results are doubtful; see the notes after them.", "structure": {"cell": {"a": 5.311, "b": 7.036, "c": 10.633, "alpha": 74.89, "beta": 76.24, "gamma": 73.38}, "sites": [["Pr", "2i", 0.1304, 0.4204, 0.3145], ["Pr", "2i", 0.3449, 0.2948, 0.9519], ["Mo", "2i", 0.4666, 0.7905, 0.4193], ["B", "2i", 0.0425, 0.9114, 0.1369], ["B", "2i", 0.2386, 0.7483, 0.8443], ["O", "2i", 0.0248, 0.7182, 0.1448], ["O", "2i", 0.0471, 0.6444, 0.8599], ["O", "2i", 0.1904, 0.9569, 0.8151], ["O", "2i", 0.1925, 0.3165, 0.5567], ["O", "2i", 0.2663, 0.9754, 0.0765], ["O", "2i", 0.2677, 0.7093, 0.5697], ["O", "2i", 0.3595, 0.0552, 0.378], ["O", "2i", 0.4211, 0.6729, 0.2993], ["O", "2i", 0.4897, 0.6366, 0.8656]], "relaxed_in": "r²SCAN", "starting_structure": "a measured one from the Crystallography Open Database"}, "values": {"electron_mass_mₑ": 22, "electron_masses_by_direction_mₑ": {"at 19° from the normal to the ac plane": 11, "at 14° from a": 29, "at 3° from the normal to the ab plane": "over 50"}, "electron_density_of_states_mass_mₑ": 15, "effective_density_of_conduction_states_at_300_K_per_cm3": 1.5e+21, "conduction_bottom_at": "near k = (0.25, −0.25, 0.25)", "distance_to_the_next_conduction_band_eV": 0.03, "hole_mass_mₑ": 7.1, "hole_masses_by_direction_mₑ": {"at 12° from the normal to the ac plane": 3.0, "along a": 12, "normal to the ab plane": "over 50"}, "hole_density_of_states_mass_mₑ": 8.0, "effective_density_of_valence_states_at_300_K_per_cm3": 5.7e+20, "valence_top_at": "Γ", "distance_to_the_next_valence_band_eV": 0.04}, "ground_state": {"method": "r²SCAN", "program": "our DFT code", "energy_above_hull_meV_per_atom": 0, "magnetic_order_without_4f_moments": "none"}, "notes_on_the_results": {"notes": ["Electrons, whose edge lies at a point near k = (0.25, −0.25, 0.25): 10.8 mₑ at 19° from the normal to the ac plane, 28.9 at 14° from a and 120 at 3° from the normal to the ab plane, with a harmonic mean of 22.2. Their density-of-states mass, with all bands and valleys, is 15.4 mₑ. At the edge's own wavevector, the next band lies 0.18 eV higher. Among the states within 0.1 eV of the edge, that vertical distance falls to about 0.03 eV.", "Holes, whose edge lies at Γ: 2.99 mₑ at 12° from the normal to the ac plane, 12.2 along a and 130 normal to the ab plane, with a harmonic mean of 7.08. Their density-of-states mass, with all bands and valleys, is 8.03 mₑ. At the edge's own wavevector, the next band lies 0.16 eV lower. Among the states within 0.1 eV of the edge, that vertical distance falls to about 0.04 eV."], "on_the_method": {"known_error": "We have no test on bands as narrow as its electrons' and holes', whose masses depend strongly on the functional, and whose real carriers often hop as small polarons."}}, "run_times": {"this_property": ["Our DFT code, r²SCAN single point with band energies, 4 runs (28 atoms, 24 k-points): from 16 s (bands at 82 k-points) to 41 s (bands at 306 k-points) on 16 vCPUs (AMD EPYC), summing to 1.8 min.", "Our DFT code, r²SCAN single point with band energies (28 atoms, 24 k-points, bands at 2 k-points): 11 s on 4 vCPUs (AMD EPYC).", "BoltzTraP2, band interpolation and Boltzmann transport (28 atoms, 8 bands, 348 irreducible k-points): 4 s on 4 vCPUs (AMD EPYC).", "Together these used 30 vCPU-minutes."]}}